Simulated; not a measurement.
{"formula": "Cs2CuCl4", "space_group": "Pnma", "property": "the elastic constants, and the bulk, shear and Young's moduli", "method": {"name": "small strains, starting from the crystal as relaxed in BLYP", "program": "our DFT code", "run_in": "BLYP", "as_run": ["Our DFT code strained the relaxed crystal, in BLYP."], "in_general": "The cell is strained slightly along each independent direction, its atoms are relaxed, and the elastic constants are read from the stresses, in the ground state's own method and magnetic order. The moduli are Hill's means for a dense polycrystal at 0 K. They say how a perfect crystal gives at first, and nothing of when it yields or breaks. Our DFT code, VASP or ABINIT gives the forces and stresses, and our own scripts fit the constants to them. Outside our DFT code they also relax the atoms, and they correct VASP's stress for its cutoff."}, "notes": ["Our DFT code strained the relaxed crystal, in BLYP."], "caution": "Some of these results are doubtful; see the notes after them.", "structure": {"cell": {"a": 10.331, "b": 8.036, "c": 12.867}, "sites": [["Cs", "4c", 0.0126, 0.25, 0.1779], ["Cs", "4c", 0.1376, 0.25, 0.5947], ["Cu", "4c", 0.2281, 0.25, 0.9147], ["Cl", "4c", 0.0106, 0.25, 0.8744], ["Cl", "4c", 0.3435, 0.25, 0.0691], ["Cl", "8d", 0.2199, 0.0123, 0.3597]], "relaxed_in": "BLYP", "starting_structure": "a measured one from the Crystallography Open Database"}, "values": {"bulk_modulus_in_GPa": null, "shear_modulus_in_GPa": null, "Young's_modulus_in_GPa": null}, "notes_on_the_results": {"notes": ["Stiffness: a strain of about 1% moves atoms by up to 0.30 Å, too far for the stresses to be taken as linear in it, so there are no reliable elastic constants. The crystal is very soft along that motion, or unstable. Atoms of the site Cl2 move furthest, one of them roughly along b, under the strain ε₃ = −1%, ε₄ = −1.5% (x along a and y in the plane of a and b).", "A linear fit to the stresses all the same gives, in GPa, C₁₁ = 11.9, C₁₂ = 5.6, C₁₃ = 7.6, C₂₂ = 17.0, C₂₃ = 5.8, C₃₃ = 12.1, C₄₄ = −10.1, C₅₅ = 3.2, C₆₆ = −1.3 (atoms relaxed under strains of about 1%, x along a and y in the plane of a and b, averaged over magnetic domains). By those the crystal would be mechanically unstable. These numbers may be far off, and don't count as results."]}, "run_times": {"this_calculation": ["Our DFT code, BLYP relaxation in a fixed cell for the elastic constants, 9 runs (56 atoms, 24 k-points, spin-polarised): from 85 s (4 steps) to 7.7 min (8 steps) on 16 vCPUs, summing to 38 min."]}}